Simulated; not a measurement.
{"formula": "MgAu2HF11", "space_group": "P2_1/c", "property": "electric field gradients and quadrupole couplings", "method": {"name": "r²SCAN+rVV10", "program": "dft", "known_error": "These runs use's own PAW data, which differ from the ground state's."}, "notes": ["The gradients are for atoms at rest. Vzz is the tensor's principal value of largest size. A coupling is the size of eQVzz/h, for the isotope's tabulated quadrupole moment Q (Stone, IAEA, INDC(NDS)-0833, 2021). A site's number counts its element's sites in the structure's order.", "Spin–orbit coupling is left out, which can move the gradients at and beside Au. In our tests it moved some heavy elements' by next to nothing, and Bi's in Bi₂Se₃ by over half.", "Our tests had no ²H.", "The remaining notes are on the crystal's structure and ground state.", "In our tests on compounds of Rh, Ir, Pd, Pt or Au with oxygen or a halogen, the gap in r²SCAN+rVV10 was typically 30 to 50% narrower than HSE06's, which may itself be too wide.", "With spin–orbit coupling a gap in r²SCAN+rVV10 is usually too narrow, so it needn't be nearer the real one than the gap without."], "caution": "Some of these results are doubtful; see the notes after them.", "values": {"sites": {"Mg": {"Vzz_1e21_V_per_m2": -0.34, "asymmetry": 0.3, "isotope": "25Mg", "quadrupole_coupling_size_MHz": 1.64, "highest_NQR_line_MHz": 0.483}, "Au1": {"Vzz_1e21_V_per_m2": -8.55, "asymmetry": 0.85, "Vzz_axis": "towards a neighbouring F", "isotope": "197Au", "quadrupole_coupling_size_MHz": 113, "highest_NQR_line_MHz": 63.0}, "Au2": {"Vzz_1e21_V_per_m2": -31.0, "asymmetry": 0.04, "Vzz_axis": "at 89° to its shortest bond (to F)", "isotope": "197Au", "quadrupole_coupling_size_MHz": 410, "highest_NQR_line_MHz": 205}, "H": {"Vzz_1e21_V_per_m2": 2.48, "asymmetry": 0.02, "isotope": "2H", "quadrupole_coupling_size_MHz": 0.171, "highest_NQR_line_MHz": 0.129}, "F1": {"Vzz_1e21_V_per_m2": 19.3, "asymmetry": 0.16}, "F2": {"Vzz_1e21_V_per_m2": 23.5, "asymmetry": 0.3}, "F3": {"Vzz_1e21_V_per_m2": 24.6, "asymmetry": 0.09}, "F4": {"Vzz_1e21_V_per_m2": 22.8, "asymmetry": 0.05}, "F5": {"Vzz_1e21_V_per_m2": 30.8, "asymmetry": 0.03}, "F6": {"Vzz_1e21_V_per_m2": 23.0, "asymmetry": 0.13}, "F7": {"Vzz_1e21_V_per_m2": 23.2, "asymmetry": 0.1}, "F8": {"Vzz_1e21_V_per_m2": 22.1, "asymmetry": 0.08}, "F9": {"Vzz_1e21_V_per_m2": 29.3, "asymmetry": 0.04}, "F10": {"Vzz_1e21_V_per_m2": 34.1, "asymmetry": 0.02}, "F11": {"Vzz_1e21_V_per_m2": 32.2, "asymmetry": 0.02}}}, "structure": {"cell": {"a": 5.28, "b": 15.342, "c": 10.131, "beta": 90.61}, "sites": [["Mg", "4e", 0.0271, 0.2319, 0.1062], ["Au", "4e", 0.2695, 0.0228, 0.2447], ["Au", "4e", 0.4737, 0.7178, 0.6426], ["H", "4e", 0.0157, 0.5916, 0.9288], ["F", "4e", -0.0216, 0.1499, 0.5317], ["F", "4e", 0.0075, 0.5072, 0.8699], ["F", "4e", 0.0437, 0.11, 0.1716], ["F", "4e", 0.1577, 0.7399, 0.7306], ["F", "4e", 0.1334, 0.562, 0.6268], ["F", "4e", 0.2144, 0.1948, 0.9479], ["F", "4e", 0.2959, 0.702, 0.4779], ["F", "4e", 0.3445, 0.2326, 0.6921], ["F", "4e", 0.407, 0.1076, 0.3642], ["F", "4e", 0.4789, 0.5523, 0.3777], ["F", "4e", 0.4794, 0.5648, 0.8179]], "relaxed_in": "r²SCAN+rVV10", "starting_structure": "a calculated one from the Materials Project"}, "ground_state": {"method": "r²SCAN+rVV10", "program": "dft", "energy_above_hull_meV_per_atom": 5, "magnetic_order": "none"}, "notes_on_the_results": {"notes": ["By Löwdin's projections in the DFT code, Au1's d orbitals hold 8.22 electrons, and dxy + dx²−y² − (dxz + dyz)/2 − dz² is −0.03, with z along the axis of Vzz; Au2's d orbitals hold 8.78 electrons, and dxy + dx²−y² − (dxz + dyz)/2 − dz² is −0.95, with z along the axis of Vzz. These counts move charge from anions to cations, so they compare only between sites with like neighbours, and to about 0.03 electron. A positive imbalance makes Vzz more positive, but uneven p orbitals, which aren't counted, often outweigh it.", "The gradient at Au1 and Au2 is less sure than the known error says. Those of linear gold(I) were 11 to 38% too small, and those of square-planar gold(III) up to 1.9 mm/s off, most of all where the measured one is near zero.", "Where the asymmetry is near 1, Vzz's sign and axis say little.", "The remaining notes are on the crystal's structure and ground state.", "The ground state's band edges weren't searched for again with spin–orbit coupling, so its gap with that may be too wide."]}, "run_times": {"this_property": ["r²SCAN+rVV10 single point with electric field gradients (60 atoms, 48 k-points): 64 s on 4 vCPUs (Intel Xeon).", "r²SCAN+rVV10 single point (60 atoms, 48 k-points): 92 s on 16 vCPUs (Intel Xeon).", "Together these used 29 vCPU-minutes."]}}